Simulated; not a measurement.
{"formula": "LiV3O8", "space_group": "P2_1/m", "property": "the optical frequencies, with the atoms that move in each", "method": {"name": "lattice dynamics at Γ, starting from the crystal as relaxed in AM05", "program": "VASP 6.6.1", "run_in": "AM05", "as_run": ["VASP calculated the vibrations at Γ from displacements in AM05, for the relaxed crystal."], "in_general": "The harmonic frequencies at the zone centre of the primitive cell are calculated in the ground state's own method and magnetic order, for a metal or an insulator. They leave out the longitudinal shift, anharmonicity and the rest of the zone, so they can't show that a crystal is stable. Against 15 or more crystals' measurements, r²SCAN's and HSE06's highest frequency was typically 2 or 3% off, more if soft. Our DFT code gives the force constants, or VASP the forces on displaced atoms, from which our own scripts take them. The scripts impose the crystal's symmetry and the acoustic sum rule, and find the modes."}, "notes": ["VASP calculated the vibrations at Γ from displacements in AM05, for the relaxed crystal."], "caution": "Some of these results are doubtful; see the notes after them.", "structure": {"cell": {"a": 6.847, "b": 3.551, "c": 11.764, "beta": 104.96}, "sites": [["Li", "2e", 0.1802, 0.25, 0.1835], ["V", "2e", 0.6915, 0.25, 0.0386], ["V", "2e", 0.7297, 0.25, 0.3086], ["V", "2e", 0.8788, 0.25, 0.5817], ["O", "2e", 0.0478, 0.25, 0.4284], ["O", "2e", 0.1845, 0.25, 0.6745], ["O", "2e", 0.3957, 0.25, 0.9597], ["O", "2e", 0.5046, 0.25, 0.2256], ["O", "2e", 0.6789, 0.25, 0.4542], ["O", "2e", 0.7799, 0.25, 0.6915], ["O", "2e", 0.8174, 0.25, 0.9402], ["O", "2e", 0.8643, 0.25, 0.174]], "relaxed_in": "AM05", "starting_structure": "a calculated one from the Materials Project"}, "values": {"lowest_optical_vibration_at_Γ_in_cm⁻¹": -38, "highest_vibration_at_Γ_without_the_longitudinal_shift_in_cm⁻¹": 1042}, "notes_on_the_results": {"notes": ["Optical vibrations at Γ in cm⁻¹, each with the element that has the largest share of its kinetic energy: 38i (96% Li), 36i (92% Li), 35 (80% V), 57 (74% V), 66 (58% O), 76 (50% O), 86 (61% V), 118 (62% V), 131 (74% V), 135 (51% O), 141 (47% V), 164 (60% V), 174 (61% Li), 179 (63% Li), 190 (44% O), 199 (77% O), 204 (61% O), 207 (62% O), 212 (57% O), 221 (61% O), 233 (73% O), 234 (78% O), 236 (97% O), 237 (78% O), 243 (76% Li), 246 (42% O), 250 (78% O), 253 (79% O), 254 (55% O), 258 (86% O), 264 (77% O), 274 (73% O), 282 (57% O), 282 (62% O), 301 (79% O), 307 (71% O), 307 (93% O), 310 (92% O), 310 (92% O), 318 (76% O), 332 (64% O), 376 (83% O), 376 (86% O), 433 (88% O), 434 (97% O), 448 (95% O), 464 (89% O), 468 (89% O), 490 (81% O), 492 (96% O), 509 (85% O), 512 (84% O), 531 (99% O), 560 (75% O), 590 (69% O), 607 (98% O), 615 (66% O), 644 (99% O), 719 (86% O), 720 (80% O), 724 (97% O), 800 (74% O), 821 (82% O), 961 (75% O), 976 (76% O), 990 (75% O), 1000 (74% O), 1030 (74% O), 1042 (74% O). In a polar crystal these are the transverse frequencies.", "The lowest frequency is too near zero to tell whether the crystal would distort, since for such a vibration a real one under 48 cm⁻¹ can't be told from an imaginary one.", "With an imaginary vibration, no element's frequency in step with its copies is given, nor the root mean square of all."], "on_the_method": {"caveats": ["The lowest frequency is too near zero to tell whether the crystal would distort, since for such a vibration a real one under 48 cm⁻¹ can't be told from an imaginary one."]}}, "run_times": {"this_calculation": ["VASP, AM05 forces in one displaced cell for Γ phonons, 48 runs (24 atoms, 60 k-points): 2.7 to 6.7 min each on 16 vCPUs, summing to 3.5 h."]}}